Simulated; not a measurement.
{"formula": "NaYZrS4", "space_group": "P2/m", "property": "electric field gradients and quadrupole couplings", "method": {"name": "r²SCAN", "program": "dft", "known_error": "In our tests on 74 crystals, 83 quadrupole couplings of various elements lay typically 10% from the measured ones, and within 25% four times in five, though small ones can be far off."}, "notes": ["The gradients are for atoms at rest. Vzz is the tensor's principal value of largest size. A coupling is the size of eQVzz/h, for the isotope's tabulated quadrupole moment Q (Stone, IAEA, INDC(NDS)-0833, 2021). A site's number counts its element's sites in the structure's order.", "The remaining notes are on the crystal's structure and ground state.", "The gap in r²SCAN is typically 20 to 30% too narrow, by our tests."], "values": {"sites": {"Na": {"Vzz_1e21_V_per_m2": 0.24, "asymmetry": 0.7, "Vzz_axis": "along b", "isotope": "23Na", "quadrupole_coupling_size_MHz": 0.604, "highest_NQR_line_MHz": 0.326}, "Y": {"Vzz_1e21_V_per_m2": 2.85, "asymmetry": 0.02}, "Zr": {"Vzz_1e21_V_per_m2": -6.94, "asymmetry": 0.22, "isotope": "91Zr", "quadrupole_coupling_size_MHz": 29.5, "highest_NQR_line_MHz": 8.77}, "S1": {"Vzz_1e21_V_per_m2": 1.93, "asymmetry": 0.49, "isotope": "33S", "quadrupole_coupling_size_MHz": 3.23, "highest_NQR_line_MHz": 1.68}, "S2": {"Vzz_1e21_V_per_m2": -3.69, "asymmetry": 0.3, "isotope": "33S", "quadrupole_coupling_size_MHz": 6.2, "highest_NQR_line_MHz": 3.14}}}, "structure": {"cell": {"a": 6.598, "b": 3.855, "c": 6.989, "beta": 107.8}, "sites": [["Na", "1a", 0, 0, 0], ["Y", "1f", 0, 0.5, 0.5], ["Zr", "1g", 0.5, 0, 0.5], ["S", "2m", 0.255, 0, 0.7186], ["S", "2n", 0.2774, 0.5, 0.2794]], "relaxed_in": "r²SCAN", "starting_structure": "a calculated one from the Materials Project"}, "ground_state": {"method": "r²SCAN", "program": "dft", "energy_above_hull_meV_per_atom": 45, "magnetic_order": "none"}, "run_times": {"this_property": ["r²SCAN single point with electric field gradients (7 atoms, 240 k-points): 16 s on 4 vCPUs (Intel Xeon)."]}}